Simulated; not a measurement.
{"title": "Ge dissolved in Ru₂Al₃", "series": ["Ge in intermetallic compounds, on a host atom's site", "Guests in Ru₂Al₃, on the Al site", "Guests in Ru₂Al₃, on the Ru site"], "method": "Plane-wave PAW DFT in our DFT code, in a neutral periodic cell of the ideal crystal, of fixed size, at 0 K, with no zero-point energy or spin–orbit coupling. The learned potentials PET-MAD-S 1.6 and PET-OMat-S 1.0 proposed starting structures, and give none of the values. r²SCAN relaxed them with quicker settings: a 2×2×2 k-mesh, a smearing of 0.2 eV, coarser grids, larger cores for a host's late metals, and plane waves that fade out around 390 eV. r²SCAN's energies are single points at those structures, on a 5×5×5 mesh (interpolated from a coarser one) with that cutoff at 450 eV and a search for lower electronic and magnetic states, and are extrapolated from a smearing of 0.1 eV to none. PBEsol, RPBE and optB86b-vdW gave single points on the coarse mesh, with spin only where r²SCAN has moments and with those structures stretched to each one's own lattice, and take r²SCAN's correction for the mesh.", "definitions": "A solution energy is that of putting one guest atom in the crystal, and is positive where that costs energy. The guest comes from diamond-cubic Ge. A removed host atom goes to a reservoir at either of two limits. Each is where the host meets that pure element (hexagonal close-packed Ru; face-centred cubic Al) or, if that comes first, where the other element's vacancies cost nothing. Each method has its own limits, which are named as in r²SCAN. These are outer bounds, which ignore antisites, the host's other compounds and any that the guest would form. A relaxation volume is by how much the defect would swell the crystal at a fixed shape (which the bulk modulus also assumes), from the cell's pressure. The strain energy is roughly what that swelling would take off the solution energy, and hasn't been taken off. A route's highest saddle includes the making of any vacancy, and so is its activation energy in equilibrium, along its easiest direction. Routes and sites that aren't listed aren't compared, and may be lower.", "known_errors": "These solution energies haven't been checked against measurements. In compounds, activation energies were on average 51% off the measured ones, and 9 of 10 were too high. That misses our mark for the values. In tests, a final mesh 1.6 times as dense moved 9 solution energies by 0.03 eV on average (0.9% of their size, and 0.06 eV at most). Cells of twice the size moved 15 solution energies by 0.05 eV on average (1.4% of their size, and 0.19 eV at most). VASP in our DFT code's place moved 9 solution energies by 0.01 eV on average (0.3% of their size, and 0.03 eV at most).", "doubts": ["Some of these results are doubtful; see the notes after them."], "host": {"name": "Ru₂Al₃", "structure": "Os₂Al₃ type", "space_group": "I4/mmm (139)", "r²SCAN lattice constants, Å": [3.077, 3.077, 14.287], "r²SCAN bulk modulus, GPa": 194, "supercell": "125 sites, at least 13.01 Å from their images", "formation energy, eV per atom": {"r²SCAN": -0.77, "PBEsol": -0.67, "RPBE": -0.67, "optB86b-vdW": -0.67}, "r²SCAN mean Bader charges, e": {"Ru": -2.96, "Al": 1.98}, "r²SCAN chemical potentials, in eV from the pure elements'": {"Ru-rich": {"Ru": 0.0, "Al": -1.28}, "Al-rich": {"Ru": -1.91, "Al": 0.0}}}, "sites": {"on the Ru site": {"solution energy, eV": {"against pure Ru": {"r²SCAN": 2.49, "PBEsol": 2.09, "RPBE": 2.29, "optB86b-vdW": 2.24}, "Ru-rich": {"r²SCAN": 2.49, "PBEsol": 2.09, "RPBE": 2.29, "optB86b-vdW": 2.24}, "Al-rich": {"r²SCAN": 0.57, "PBEsol": 0.41, "RPBE": 0.61, "optB86b-vdW": 0.57}}, "agreement": "r²SCAN, PBEsol, RPBE and optB86b-vdW put its value against pure Ru from 2.09 to 2.49 eV, a spread of 16% of r²SCAN's value.", "in r²SCAN": {"guest's nearest atoms' distances, Å": {"Al": [2.67, 2.67, 2.67, 2.67, 2.76, 2.76, 2.76, 2.76, 3.05], "Ru": [2.75, 3.02, 3.03, 3.03, 3.03]}, "guest's moment, μB": 0.0, "relaxation volume, Å³": 5.2, "those distances in the perfect crystal, Å": {"Al": [2.51, 2.51, 2.51, 2.51, 2.65, 2.65, 2.65, 2.65, 2.86], "Ru": [3.02, 3.08, 3.08, 3.08, 3.08]}, "guest's distance from the site, Å": 0.08, "largest move of a host atom, Å": 0.19, "strain energy of the fixed cell, eV": 0.01, "atoms around the guest (x y z from it, Å)": "Al 1.60 1.60 1.41; Al -1.60 1.60 1.41; Al 1.60 -1.60 1.41; Al -1.60 -1.60 1.41; Ru 0.00 0.00 -2.75; Al 1.65 1.65 -1.48; Al -1.65 1.65 -1.48; Al 1.65 -1.65 -1.48; Al -1.65 -1.65 -1.48; Ru 0.00 3.02 0.10; Ru 3.02 0.00 0.10; Ru -3.03 0.00 0.10; Ru 0.00 -3.03 0.10; Al 0.00 0.00 3.05"}}, "on the Al site": {"solution energy, eV": {"against pure Al": {"r²SCAN": 0.63, "PBEsol": 0.33, "RPBE": 0.56, "optB86b-vdW": 0.5}, "Ru-rich": {"r²SCAN": -0.64, "PBEsol": -0.79, "RPBE": -0.56, "optB86b-vdW": -0.61}, "Al-rich": {"r²SCAN": 0.63, "PBEsol": 0.33, "RPBE": 0.56, "optB86b-vdW": 0.5}}, "agreement": "r²SCAN, PBEsol, RPBE and optB86b-vdW put its value against pure Al from 0.33 to 0.63 eV, a spread of 48% of r²SCAN's value.", "in r²SCAN": {"guest's nearest atoms' distances, Å": {"Ru": [2.5, 2.5, 2.5, 2.5, 2.77], "Al": [2.69, 2.69, 2.69, 2.69, 2.84, 3.12, 3.12, 3.12, 3.12]}, "guest's Bader charge, e": -0.26, "guest's Bader volume, Å³": 14.8, "guest's moment, μB": 0.0, "relaxation volume, Å³": 0.4, "those distances in the perfect crystal, Å": {"Ru": [2.51, 2.51, 2.51, 2.51, 2.86], "Al": [2.7, 2.7, 2.7, 2.7, 2.77, 3.08, 3.08, 3.08, 3.08]}, "guest's distance from the site, Å": 0.05, "largest move of a host atom, Å": 0.05, "strain energy of the fixed cell, eV": 0.0, "atoms around the guest (x y z from it, Å)": "Ru -1.52 1.52 1.27; Ru 1.52 -1.52 1.27; Ru 1.52 1.52 1.27; Ru -1.52 -1.52 1.27; Al 1.55 -1.55 -1.55; Al -1.55 1.55 -1.55; Al 1.55 1.55 -1.55; Al -1.55 -1.55 -1.55; Ru 0.00 0.00 -2.77; Al 0.00 0.00 2.84; Al 0.00 3.12 0.04; Al 3.12 0.00 0.04; Al -3.12 0.00 0.04; Al 0.00 -3.12 0.04", "each Wyckoff site's energy over the lowest, with the quicker settings, eV": [["2a", 0.25], ["4e", 0.0]]}}}, "compared": {"Ru-rich": {"lowest of these sites": {"r²SCAN": "Al site", "PBEsol": "Al site", "RPBE": "Al site", "optB86b-vdW": "Al site"}, "each route's highest saddle over the guest on its lowest site, eV": {"by Ru vacancies": {"r²SCAN": 8.28, "PBEsol": 7.8, "RPBE": 7.5, "optB86b-vdW": 7.67}, "by Al vacancies": {"r²SCAN": 2.85, "PBEsol": 2.8, "RPBE": 2.5, "optB86b-vdW": 2.61}}, "lowest of these routes": {"r²SCAN": "by Al vacancies", "PBEsol": "by Al vacancies", "RPBE": "by Al vacancies", "optB86b-vdW": "by Al vacancies"}}, "Al-rich": {"lowest of these sites": {"r²SCAN": "Ru site", "PBEsol": "Al site", "RPBE": "Al site", "optB86b-vdW": "Al site"}, "each route's highest saddle over the guest on its lowest site, or in a pair with a vacancy where that lies lower, eV": {"by Ru vacancies": {"PBEsol": 3.33, "RPBE": 3.01, "optB86b-vdW": 3.21}, "by Al vacancies": {"PBEsol": 3.92, "RPBE": 3.62, "optB86b-vdW": 3.72}}, "such a pair's depth under the lowest site, with its vacancy paid for and with no clusters, eV": {"on Ru sites": {"r²SCAN": 0.02, "PBEsol": -0.12, "RPBE": -0.05, "optB86b-vdW": -0.13}}, "lowest of these routes": {"r²SCAN": "by Ru vacancies", "PBEsol": "by Ru vacancies", "RPBE": "by Ru vacancies", "optB86b-vdW": "by Ru vacancies"}}}, "notes_on_the_results": {"doubts": ["The route by Ru vacancies has doubts, which its own record lists.", "The route by Al vacancies has doubts, which its own record lists."]}, "run_times": ["r²SCAN relaxation of the perfect supercell, in our DFT code (125 atoms): 48 s on 16 vCPUs (AMD EPYC).", "r²SCAN single points at the full cutoff, on the fine mesh with a search for lower electronic states, and on the coarse mesh, in our DFT code, 3 runs (125 atoms): 29 to 39 s each on one H100.", "single points in PBEsol, RPBE, optB86b-vdW, in our DFT code, 3 runs (125 atoms): 11 to 14 s each on one H100.", "relaxations of a reference crystal or molecule in each functional, in our DFT code, 8 runs (1 to 8 atoms): 5 to 53 s each on 8 vCPUs (AMD EPYC).", "a search for single sites' forms with the learned potential PET-MAD-S 1.6, which only proposes structures, 2 runs (125 atoms): 90 to 188 s each on 4 vCPUs (AMD EPYC).", "r²SCAN relaxations of one site, in our DFT code, 2 runs (125 atoms): 59 to 104 s each on 8 vCPUs (AMD EPYC 9755)."]}